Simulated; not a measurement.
{"material": "amorphous In₈₀Zr₁₂Hf₈ oxide", "nominal_atomic_percent": {"Hf": 3.08, "In": 30.77, "O": 61.54, "Zr": 4.62}, "how_its_cells_were_made": "The learned potential PET-MAD-S 1.6 cooled 6 melts of about 98 atoms (starting temperature 3100 to 3600 K) at 72 to 210 K/ps, with its pressure corrected to DFT's, to 45% of their starting temperature, and then to 300 K in a few ps. VASP, in r²SCAN+rVV10 without spin, then relaxed each glass's atoms and volume at 0 K. Springs kept the hot anions from pairing. So fast a quench leaves more disorder than a real glass has, and the composition may really crystallise or unmix.", "cell": "Number 5 of 6. One cell's values scatter about the glass's.", "atoms_in_the_cell": {"Hf": 3, "In": 30, "O": 61, "Zr": 5}, "structure": {"method": "A learned potential's quench, last relaxed in r²SCAN+rVV10 by our DFT code.", "cubic_cell_side_angstrom": 10.865, "positions_angstrom": {"Hf": [[5.79, 4.52, 6.61], [5.86, 9.69, 6.13], [9.88, 3.73, 9.14]], "In": [[2.23, 3.66, 6.96], [6.28, 10.69, 3.06], [1.48, 1.61, 9.69], [1.28, 9.54, 5.35], [1.59, 6.52, 0.96], [7.52, 1.56, 6.7], [9.06, 0.46, 3.88], [3.76, 8.25, 3.13], [3.47, 6.89, 6.47], [7.15, 10.56, 9.75], [6.9, 8.11, 1.04], [1.48, 10.76, 1.98], [8.97, 4.48, 5.94], [7.96, 6.53, 9.17], [1.82, 9.43, 8.54], [3.45, 4.74, 4.13], [3.3, 1.49, 4.71], [10.15, 9.21, 10.63], [4.25, 10.78, 0.37], [6.35, 3.24, 9.65], [6.73, 7.06, 4.46], [9.31, 9.12, 6.85], [0.86, 6.33, 4.21], [0.17, 2.99, 3.63], [3.28, 4.94, 9.56], [4.59, 8.03, 9.21], [4.52, 1.03, 8.09], [3.23, 3.14, 1.39], [5.42, 5.48, 1.17], [9.27, 1.87, 0.95]], "O": [[4.32, 0.25, 6.15], [1.38, 4.99, 8.54], [7.69, 1.53, 2.51], [3.13, 9.41, 1.52], [10.74, 6.37, 2.19], [8.83, 10.86, 10.82], [5.92, 2.64, 7.65], [6.47, 10.76, 7.78], [10.71, 8.06, 4.51], [4.9, 1.45, 3.1], [10.81, 2.6, 10.57], [2.24, 3.16, 3.22], [5.55, 7.2, 2.42], [8.28, 3.02, 10.24], [7.17, 4.35, 2.12], [7.17, 6.07, 0.23], [2.63, 7.51, 8.32], [9.29, 8.11, 8.8], [2.25, 10.74, 3.91], [7.58, 8.56, 5.87], [9.72, 5.46, 10.27], [4.05, 6.63, 10.68], [4.73, 3.86, 10.77], [8.88, 2.98, 7.45], [5.4, 9.09, 4.21], [0.48, 2.61, 8.06], [6.66, 5.04, 8.46], [0.89, 10.5, 10.04], [0.15, 9.24, 1.75], [2.69, 8.09, 4.95], [4.71, 4.09, 2.62], [10.26, 10.45, 5.34], [5.61, 1.17, 10.07], [2.12, 4.6, 0.41], [4.05, 5.09, 7.63], [5.04, 8.17, 7.15], [3.09, 2.47, 8.66], [9.55, 2.17, 5.05], [7.1, 0.36, 5.04], [7.34, 5.73, 5.98], [2.61, 6.4, 2.83], [9.77, 3.69, 2.03], [8.25, 6.68, 3.08], [2.65, 1.27, 0.7], [8.17, 9.6, 3.01], [0.81, 7.64, 10.26], [10.48, 4.75, 4.62], [0.42, 8.28, 7.16], [6.58, 8.46, 9.77], [8.93, 7.86, 0.82], [9.7, 5.49, 7.73], [2.1, 5.42, 5.65], [4.07, 3.31, 5.61], [3.78, 10.07, 9.26], [6.92, 3.3, 5.2], [4.94, 5.96, 5.12], [6.05, 10.03, 1.09], [1.39, 2.28, 5.54], [9.13, 0.26, 7.59], [1.41, 0.0, 7.09], [10.64, 1.12, 2.52]], "Zr": [[9.63, 8.22, 2.82], [0.31, 6.7, 8.51], [10.66, 1.33, 6.64], [6.43, 2.95, 3.29], [8.93, 5.39, 1.45]]}}, "density": {"method": "The volume that VASP's r²SCAN+rVV10 gave after the learned potential's quench.", "known_error": "It was 4% from the measured density (root mean square) in 45 oxide glasses and dense films.", "g_per_cm3": 7.01}, "thermal_conductivity": {"method": "Calculated by the harmonic theory of Allen and Feldman, in r²SCAN+rVV10 without spin, by our plane-wave PAW DFT code. That relaxed the cell's atoms again at its volume, to 0.003 eV/Å, and found its force constants by perturbation theory, at 500 eV and Γ. They were interpolated to 4×4×4 wavevectors, with the long-ranged forces of the Born charges. A mode's diffusivity sums its couplings to the others by the heat flux, and we gave that sum's delta function a Gaussian's standard deviation of 1 meV, which is four spacings of the lower half of the modes. The modes have Bose–Einstein statistics, and the structure is frozen at every temperature. Anharmonicity, the long free paths of sound waves, any electrons' heat and a film's interfaces are left out.", "known_error": "It usually reads low, and it failed its check on films. For about 55 bulk oxide glasses at room temperature, it gave a median 0.8 of the measured value, and 0.65 to 1.1 for eight in ten. About a quarter of those were measured as diffusivities, which we multiplied by our own heat capacities. For 19 oxide and nitride films the median was 0.8 too, but that range was 0.5 to 1.6, and it predicted the changes between one laboratory's films no better than assuming none. In–Zn and In–Ga–Zn oxides read 0.45 to 0.75, and no oxide of Hf or Zr could be checked. Other temperatures are nearly unchecked, and the cold values can be much lower still, as Si₃N₄'s was at 100 K.", "cautions": ["Some of these results are doubtful; see the notes after them."], "at_300_k_w_per_m_k": 0.863, "along_x_y_and_z_at_300_k_w_per_m_k": [0.841, 0.904, 0.844], "by_temperature_w_per_m_k": {"100 K": 0.464, "150 K": 0.622, "200 K": 0.733, "250 K": 0.81, "300 K": 0.863, "400 K": 0.927, "500 K": 0.961, "600 K": 0.981}, "notes_on_the_results": {"cautions": ["In this cell, the Bragg reflections are near or over our limit for a glass, so there may be some crystalline order."]}}, "dielectric_response": {"method": "Perturbation theory in r²SCAN+rVV10 by our DFT code, on a shifted 2×2×2 mesh, with the ions' part from the harmonic modes at Γ. One soft mode can dominate that part in a cell.", "known_error": "These weren't themselves checked against measurements. In 356 oxide cells both constants were a median 2% above those of a method in VASP, whose static constant erred by about 25% against measured oxides. That one was 1.6 to 1.8 times too high for five of nine films with much La or Zr, and only 0.4 to 0.6 of the four highest measured constants, those of Nb₂O₅, SrTa₂O₆, LaLuO₃ and a bismuth borate.", "electronic_dielectric_constant": 4.49, "static_dielectric_constant": 18.3, "mean_born_charges_e": {"Hf": 4.94, "In": 3.34, "O": -2.29, "Zr": 4.93}}, "notes_on_the_results": {"remarks": ["1 of the 6 melts showed Bragg peaks at first, and ended amorphous only when cooled again, faster."]}, "run_times": ["r²SCAN+rVV10 relaxation, perturbation theory with a field and Allen–Feldman sums in our DFT code (99 atoms): 700 s on 16 vCPUs (AMD EPYC)."]}